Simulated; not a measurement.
{"formula": "AgI", "space_group": "F-43m", "property": "the electronic permittivity and Born charges in a chosen functional, on the same structure", "method": {"name": "the electrons' response, starting from the crystal as relaxed in r²SCAN+rVV10", "program": "our DFT code", "settings": {"functional": "hse06"}, "run_in": "HSE06", "as_run": ["Our DFT code calculated the response to a field by perturbation theory in HSE06, on the structure from r²SCAN+rVV10."], "by_quantity": ["birefringence: HSE06, on the structure from r²SCAN+rVV10, of the electrons alone, at long wavelengths; in size", "electronic permittivity: HSE06, on the structure from r²SCAN+rVV10", "refractive index: HSE06, on the structure from r²SCAN+rVV10, of the electrons alone, at long wavelengths"], "in_general": "Perturbation theory in the chosen functional, with no U, gives the electrons' response to a uniform field, with local fields and exchange and correlation. The structure and magnetic order stay the ground state's, so a difference between functionals is the electrons' alone. Against about 20 crystals' measurements, the mean permittivity in PBEsol was typically 10% high, in r²SCAN 4% high and in HSE06 2% off, more at narrow gaps. Our DFT code, or in a repeat VASP, gives the permittivity and the Born charges, and our own scripts impose the crystal's symmetry and the charges' sum rule, and take square roots for the indices."}, "notes": ["Our DFT code calculated the response to a field by perturbation theory in HSE06, on the structure from r²SCAN+rVV10."], "structure": {"cell": {"a": 6.518}, "sites": [["Ag", "4a", 0, 0, 0], ["I", "4c", 0.25, 0.25, 0.25]], "relaxed_in": "r²SCAN+rVV10", "starting_structure": "a measured one from the Crystallography Open Database"}, "values": {"electronic_permittivity_in_HSE06": 4.41, "refractive_index_in_HSE06": 2.1, "birefringence_in_HSE06": 0}, "notes_on_the_results": {"notes": ["Electronic permittivity ε∞, with the ions held: 4.41. Well below the gap and above the vibrations, the mean gives a refractive index of 2.100.", "Born charges in e, as means over directions: Ag +1.20, I −1.20."]}, "run_times": {"this_calculation": ["Our DFT code, HSE06 single point (2 atoms, 4×4×4 k-mesh): 3 s on 16 vCPUs (AMD EPYC).", "Our DFT code, HSE06 DFPT permittivity and Born charges with their ground state (2 atoms, 4×4×4 k-mesh, 4×4×4 k-mesh for the field's response in a reduced basis, 3×3×3 k-mesh for the exact exchange in that response): 39 s on 16 vCPUs (AMD EPYC).", "Together these used 11 vCPU-minutes."]}}